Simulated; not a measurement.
{"formula": "SrO", "space_group": "Fm-3m", "property": "the electronic and static permittivities, Born charges and optical vibrations at Γ", "method": {"name": "the dielectric response, starting from the crystal as relaxed in r²SCANh", "program": "our DFT code", "run_in": "r²SCANh", "as_run": ["Our DFT code calculated the response to a field and the vibrations at Γ by perturbation theory in r²SCANh, for the relaxed crystal."], "by_quantity": ["birefringence: r²SCANh, of the electrons alone, at long wavelengths; in size", "refractive index: r²SCANh, of the electrons alone, at long wavelengths"], "in_general": "Perturbation theory gives the electronic permittivity and, except in most magnets, the Born charges. Where it can't take the ground state's functional, another stands in. Harmonic vibrations give the ions' part. Against measurements, r²SCAN's electronic permittivity was typically 5% off (HSE06's 2%), at worst 31% high or 66% low, and the top frequency 3%. Across 120 crystals, r²SCAN's static permittivity was typically 4% off below 20, and 21% above. Our DFT code gives the electrons' response and force constants. A repeat uses VASP. Our own scripts take slopes where runs give only forces or Berry phases, impose symmetry and sum rules, find the modes, and apply Gonze and Lee's formulas."}, "notes": ["Our DFT code calculated the response to a field and the vibrations at Γ by perturbation theory in r²SCANh, for the relaxed crystal."], "structure": {"cell": {"a": 5.151}, "sites": [["Sr", "4a", 0, 0, 0], ["O", "4b", 0.5, 0.5, 0.5]], "relaxed_in": "r²SCANh", "starting_structure": "a measured one from the Crystallography Open Database"}, "values": {"electronic_permittivity": 3.39, "static_permittivity": 16.3, "refractive_index": 1.84, "birefringence": 0, "lowest_optical_vibration_at_Γ_in_cm⁻¹": 218, "highest_vibration_at_Γ_without_the_longitudinal_shift_in_cm⁻¹": 218, "highest_vibration_at_Γ_with_the_longitudinal_shift_in_cm⁻¹": 478}, "notes_on_the_results": {"notes": ["Electronic permittivity ε∞, with the ions held: 3.39. Well below the gap and above the vibrations, the mean gives a refractive index of 1.840.", "Born charges in e, as means over directions: Sr +2.40, O −2.40.", "Static permittivity, with the ions free and the cell held: 16.3. The ions' part comes from the vibration at 218 cm⁻¹, whose kinetic energy is 85% O and 15% Sr.", "Optical vibrations at Γ, without the longitudinal shift, in cm⁻¹: 218* (×3). Those marked * are infrared-active. With the field that a long polar wave brings, the highest frequency in any direction is 478 cm⁻¹."]}, "run_times": {"this_calculation": ["Our DFT code, r²SCANh DFPT Γ-point phonons with their ground state (2 atoms, 7×7×7 k-mesh): 19 s on 16 vCPUs (Intel Xeon).", "Our DFT code, r²SCANh single point (2 atoms, 4×4×4 k-mesh): 3 s on 16 vCPUs (Intel Xeon).", "Our DFT code, r²SCANh DFPT permittivity and Born charges with their ground state, 2 runs (2 atoms): 3 s (4×4×4 k-mesh) and 12 s (7×7×7 k-mesh) on 16 vCPUs (Intel Xeon).", "Together these used 9.9 vCPU-minutes."]}}